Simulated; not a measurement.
{"formula": "Ba3CaSe4", "space_group": "P4/mmm", "property": "relaxed structure and formation energy", "method": {"name": "r²SCAN+rVV10", "program": "dft"}, "notes": ["A learned potential took the relaxation's first steps, and DFT finished it. No distortion of lower symmetry was looked for, except any that an order of spins or orbitals brings, so the crystal may be unstable against one.", "The hull is built from a list of measured and predicted phases of these elements, in the same method. Most of those were relaxed by a learned potential and then loosely by DFT, which in a few left the potential's cell as it was.", "A label such as Ba1 counts that element's sites, in the structure's order.", "The formation energy is relative to bcc Ba, fcc Ca and trigonal Se.", "Our list of phases has no other structure of this formula, so none was compared.", "The gap in r²SCAN+rVV10 is typically 20 to 30% too narrow, by our tests."], "values": {"formation_energy_eV_per_atom": -2.319, "energy_above_hull_meV_per_atom": 61, "cohesive_energy_eV_per_atom": 4.78, "band_gap_eV": 2.22, "gap_is_direct": true, "least_direct_gap_eV": 2.22, "density_g_per_cm3": 4.71, "volume_Å3_per_atom": 33.84, "magnetic_order": "none", "dimensions_of_bonding": 3, "is_polar": false, "nearest_neighbours_Å": {"Ca–Se": 3.04, "Ba–Se": 3.14}, "neighbours": {"Ba1": "6 Se (4 at 3.24 and 2 at 3.39 Å) [BaSe₆ octahedron]", "Ba2": "6 Se (1 at 3.14, 4 at 3.24 and 1 at 3.30 Å) [BaSe₆ octahedron]", "Ca": "6 Se (2 at 3.04 and 4 at 3.24 Å) [CaSe₆ octahedron]", "Se1": "6 Ba (4 at 3.24 and 2 at 3.30 Å)", "Se2": "2 Ba at 3.14 Å and 4 Ca at 3.24 Å", "Se3": "1 Ca at 3.04 Å and 5 Ba (4 at 3.24 and 1 at 3.39 Å)"}, "lowest_mixture_of_other_formulas": [{"formula": "BaSe", "space_group": "Fm-3m", "share_of_atoms": 0.75, "formation_energy_eV_per_atom": -2.395, "structure_is_from": "the Materials Project"}, {"formula": "CaSe", "space_group": "Fm-3m", "share_of_atoms": 0.25, "formation_energy_eV_per_atom": -2.337, "structure_is_from": "the Materials Project"}], "energy_above_that_mixture_meV_per_atom": 61}, "structure": {"cell": {"a": 4.586, "c": 12.873}, "sites": [["Ba", "1a", 0, 0, 0], ["Ba", "2h", 0.5, 0.5, 0.2564], ["Ca", "1b", 0, 0, 0.5], ["Se", "1c", 0.5, 0.5, 0], ["Se", "1d", 0.5, 0.5, 0.5], ["Se", "2g", 0, 0, 0.2635]], "relaxed_in": "r²SCAN+rVV10", "before_relaxation": {"source": "a calculated one from the Open Quantum Materials Database", "space_group": "Pmm2", "cell": {"a": 4.614, "b": 12.968, "c": 4.641}, "sites": [["Ba", "1a", 0, 0, 0], ["Ba", "2h", 0.5, 0.2566, 0.4965], ["Ca", "1b", 0, 0.5, 0.0049], ["Se", "1c", 0.5, 0, 0.501], ["Se", "1d", 0.5, 0.5, 0.4856], ["Se", "2g", 0, 0.264, 0.9959]]}}, "notes_on_the_results": {"notes": ["The crystal's relaxation began in space group Pmm2 with 8 atoms in the primitive cell, and ended within 0.03 Å of the higher symmetry of space group P4/mmm.", "Through its 6 Se, Ba1 shares edges with 12 Ba, and corners with 4 Ba (Ba–Se–Ba 180°) and 2 Ca. Through its 6 Se, Ba2 shares edges with 8 Ba and 4 Ca, and corners with 6 Ba (Ba–Se–Ba 177 to 180°). Through its 6 Se, Ca shares edges with 8 Ba and 4 Ca, and corners with 2 Ba and 4 Ca (Ca–Se–Ca 180°).", "No moments survive from a start with parallel spins.", "The band gap is direct, at Γ."], "on_the_method": {"known_error": "On compounds with a large volume per atom in our tests, it missed measured formation enthalpies by 0.06 eV per atom and volumes by 1.7% on average. Its competing phases and elements may have used any of our builds. Put on one zero, their energies agreed within 0.13 meV per atom in nine of ten, but about one magnetic run in fifty ended in another state."}}, "run_times": {"relaxation_and_ground_state": ["The learned potential PET-MAD, first guess at the structure, which DFT may not use (8 atoms): 18 s on 4 vCPUs (AMD EPYC).", "r²SCAN+rVV10 single point, 2 runs (8 atoms): 17 s (128 k-points) and 26 s (32 k-points, spin-polarised) on 4 vCPUs (Intel Xeon).", "r²SCAN+rVV10 relaxation (8 atoms, 32 k-points, 7 steps): 34 s on 4 vCPUs (Intel Xeon).", "r²SCAN+rVV10 single point with band energies, 2 runs (8 atoms, 32 k-points): 17 s (bands at 18 k-points) and 19 s (bands at 42 k-points) on 4 vCPUs (Intel Xeon).", "Together these used 8.7 vCPU-minutes."]}}